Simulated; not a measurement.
{"formula": "Sn2SCl2", "space_group": "P2_1/m", "property": "relaxed structure and formation energy", "method": {"name": "r²SCAN+rVV10", "program": "dft", "known_error": "On crystals of molecules or chains in our tests, it missed measured formation enthalpies by 0.07 eV per atom and volumes by 3% on average. Its competing phases and elements may have used any of our builds. Put on one zero, their energies agreed within 0.13 meV per atom in nine of ten, but about one magnetic run in fifty ended in another state."}, "notes": ["The values with spin–orbit coupling rest on a further run, with no atom moved. All the others leave it out.", "The hull is built from a list of measured and predicted phases of these elements, in the same method. Most of those were relaxed by a learned potential and then loosely by DFT, which in a few left the potential's cell as it was.", "A label such as Sn1 counts that element's sites, in the structure's order.", "The formation energy is relative to grey Sn, orthorhombic S₈ and Cl₂ molecules.", "Our list of phases has no other structure of this formula, so none was compared.", "The gap in r²SCAN+rVV10 is typically 20 to 30% too narrow, by our tests."], "caution": "Some of these results are doubtful; see the notes after them.", "values": {"formation_energy_eV_per_atom": -0.86, "energy_above_hull_meV_per_atom": 80, "cohesive_energy_eV_per_atom": 3.39, "band_gap_eV": 1.65, "gap_is_direct": false, "least_direct_gap_eV": 1.91, "density_g_per_cm3": 4.1, "volume_Å3_per_atom": 27.54, "magnetic_order": "none", "formation_energy_with_spin_orbit_eV_per_atom": -0.85, "band_gap_with_spin_orbit_eV": 1.64, "least_direct_gap_with_spin_orbit_eV": 1.88, "dimensions_of_bonding": 1, "is_polar": false, "nearest_neighbours_Å": {"Sn–Cl": 2.6, "Sn–S": 2.62}, "neighbours": {"Sn1": "3 S (1 at 2.62 and 2 at 2.63 Å) and 1 Cl at 3.26 Å [SnS₃ trigonal pyramid]", "Sn2": "5 Cl (1 at 2.60, 2 at 2.71 and 2 at 2.87 Å)", "S": "3 Sn (1 at 2.62 and 2 at 2.63 Å)", "Cl1": "3 Sn (1 at 2.60 and 2 at 2.87 Å)", "Cl2": "3 Sn (2 at 2.71 and 1 at 3.26 Å, the nearest two 93° apart)"}, "shortest_distances_of_other_pairs_Å": {"Sn–Sn": 3.76}, "lowest_mixture_of_other_formulas": [{"formula": "SnCl2", "space_group": "Pnma", "share_of_atoms": 0.6, "formation_energy_eV_per_atom": -1.218, "structure_is_from": "the Materials Project"}, {"formula": "SnS", "space_group": "Pnma", "share_of_atoms": 0.4, "formation_energy_eV_per_atom": -0.522, "structure_is_from": "the Materials Project"}], "energy_above_that_mixture_meV_per_atom": 80}, "structure": {"cell": {"a": 5.203, "b": 3.923, "c": 14.764, "beta": 113.92}, "sites": [["Sn", "2e", 0.2293, 0.25, 0.1127], ["Sn", "2e", 0.2062, 0.25, 0.6448], ["S", "2e", 0.1349, 0.25, 0.9247], ["Cl", "2e", 0.7365, 0.25, 0.4876], ["Cl", "2e", 1.0708, 0.25, 0.3046]], "relaxed_in": "r²SCAN+rVV10", "before_relaxation": {"source": "a calculated one from the Alexandria database", "space_group": "P2_1/m", "cell": {"a": 5.522, "b": 4.011, "c": 16.095, "beta": 99.16}, "sites": [["Sn", "2e", 0.1633, 0.25, 0.0914], ["Sn", "2e", 0.2111, 0.25, 0.6126], ["S", "2e", 0.1584, 0.25, 0.928], ["Cl", "2e", 0.7676, 0.25, 0.53], ["Cl", "2e", 0.9381, 0.25, 0.2955]]}}, "notes_on_the_results": {"notes": ["DFT reaches this structure both by itself and after a learned potential has taken the relaxation's first steps. No distortion of lower symmetry was looked for, except any that an order of spins or orbitals brings, so the crystal may be unstable against one.", "The crystal's relaxation moved far from the starting structure.", "Through its 3 S and 1 Cl, Sn1 shares edges with 2 Sn, and corners with 4 Sn (Sn–S/Cl–Sn 97 to 126°). Through its 5 Cl, Sn2 shares edges with 4 Sn, and corners with 2 Sn (Sn–Cl–Sn 126°).", "The strongest bonds, judged by their lengths, form chains, and the shortest contact between those is Sn–Cl at 3.26 Å.", "No moments survive from a start with parallel spins.", "The band gap is indirect, from Γ to a point near k = (0, 0.38, 0). The least direct gap lies at the zone-boundary point k = (0.5, 0, −1). Here k is in the reciprocal axes of the conventional cell."]}, "run_times": {"relaxation_and_ground_state": ["The learned potential PET-MAD, first guess at the structure, which DFT may not use (10 atoms): 8 s on 4 vCPUs (AMD EPYC).", "r²SCAN+rVV10 single point, 3 runs (10 atoms): from 4 s (24 k-points) to 15 s (32 k-points, spin-polarised) on 4 vCPUs, summing to 28 s.", "r²SCAN+rVV10 relaxation, 3 runs (10 atoms): from 5 s (140 k-points, 2 steps) to 11 s (32 k-points, 12 steps) on 16 vCPUs (Intel Xeon), summing to 24 s.", "r²SCAN+rVV10 relaxation, 2 runs (10 atoms): 26 s (24 k-points, 7 steps) and 41 s (18 k-points, 12 steps) on 4 vCPUs (Intel Xeon).", "r²SCAN+rVV10 single point with band energies (10 atoms, 40 k-points, bands at 97 k-points): 10 s on 16 vCPUs (Intel Xeon).", "r²SCAN+rVV10 single point with band energies (10 atoms, 40 k-points, bands at 30 k-points): 10 s on 4 vCPUs (AMD EPYC).", "r²SCAN+rVV10+SOC single point with band energies (10 atoms, 24 k-points, bands at 14 k-points): 25 s on 16 vCPUs (Intel Xeon).", "Together these used 23 vCPU-minutes."]}}